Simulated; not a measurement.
{"formula": "IrGa", "space_group": "P2_13", "property": "orbital make-up of the electronic states", "method": {"name": "r²SCAN, with Löwdin's projections of the states", "program": "our DFT code", "known_error": "In our tests on 61 crystals, our DFT code and VASP agreed within 0.05 eV on a centre and 1 point on a share nine times in ten, but another choice of orbitals often changes a share by 10 to 60% of itself, and typically moves a centre by 0.1 eV, or by 0.3 for an early metal's d and 0.7 for a metal's p."}, "notes": ["Our DFT code projects the states on free atoms' orbitals, made orthogonal by Löwdin's method, and our own script averages over energy, so counts and shares are approximate.", "A shell's centre is the mean energy of the middle 80% of its filled states, over all its element's atoms, and its marks are the means around their 10% and 90% points. Its count includes its share of the bonds, so a formally empty shell has one too.", "Energies are from the Fermi level, and states are counted down to −12 eV, or −17 for Ga 4s and Ga 4p. A shell may have gaps between its marks, so its centre is a mean and needn't be a level. Weight in a distant band can pull a mark far out, and the centre too.", "Densities of states are of both spins, and are converged to about 5%, except beside narrow peaks and in dips. Those at the Fermi level are averaged over about 0.1 eV, so beside a steep edge they take in its tail.", "The rest of the states lies in shells that aren't named, such as most elements' outer s, or in no orbital, as between the atoms. Most metals' empty p shells aren't projected on, so their neighbours' counts and shares take in part of that weight.", "These states are calculated without spin–orbit coupling, which would split Ir 5d."], "caution": "The crystal's structure or ground state is in some doubt; see the notes after the results.", "values": {"filled_shells": {"Ir 5d": {"electrons_per_atom": 8.0, "centre_eV": -3.1, "lower_mark_eV": -5.8, "upper_mark_eV": -0.9}, "Ga 4s": {"electrons_per_atom": 1.0, "centre_eV": -7.68, "lower_mark_eV": -10.6, "upper_mark_eV": -3.0}, "Ga 4p": {"electrons_per_atom": 2.1, "centre_eV": -4.77, "lower_mark_eV": -9.1, "upper_mark_eV": -1.6}}, "states_at_the_fermi_level_per_eV_per_atom": 0.32, "mean_states_per_eV_per_atom_in_ranges_from_the_fermi_level": {"−1.5 to 0 eV": 0.61, "−0.3 to 0 eV": 0.47, "0 to 0.3 eV": 0.45, "0 to 1.5 eV": 0.35}, "shares_at_the_fermi_level_percent": {"Ir 5d": 78, "Ga 4p": 16, "Ga 4s": 2, "the rest": 4}, "states_at_the_fermi_level_per_eV_per_atom_of_its_element": {"Ir 5d": 0.5, "Ga 4s": 0.013, "Ga 4p": 0.11}}, "structure": {"cell": {"a": 4.86}, "sites": [["Ir", "4a", 0.361, 0.361, 0.361], ["Ga", "4a", 0.6579, 0.6579, 0.6579]], "relaxed_in": "r²SCAN", "starting_structure": "a calculated one from the Alexandria database"}, "ground_state": {"method": "r²SCAN", "program": "our DFT code", "energy_above_hull_meV_per_atom": 20, "magnetic_order": "none"}, "notes_on_the_results": {"notes": ["Within 1.5 eV of the Fermi level the density of states, per eV and atom and averaged over about 0.1 eV, is highest (1.18) at the lower end of that range. Within 1.5 eV of the Fermi level it is lowest (0.048) at +1.30 eV.", "The remaining notes are on the crystal's structure and ground state.", "The crystal lies 20 meV per atom above another structure of this formula, one built by analogy with a form of ZrIr, in space group C2/m.", "Another structure of this formula, a measured one (COD 1523837) in space group Pm-3m, lies 9 meV per atom below the crystal.", "Spin–orbit coupling takes the ground state's density of states at the Fermi level from 0.32 to 0.44 per eV per atom."]}, "run_times": {"this_property": ["Our DFT code, r²SCAN single point with density of states (8 atoms, 7×7×7 k-mesh, 14×14×14 k-mesh for the density of states): 44 s on 4 vCPUs (Intel Xeon)."]}}